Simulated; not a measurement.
{"formula": "BaCuAsSe3", "space_group": "P2_1/m", "property": "band gap", "method": {"name": "HSE06, without phonons or spin–orbit coupling, but for the values that name the coupling", "program": "dft", "known_error": "In our tests on 80 compounds of Cu or Ag, HSE06 missed the measured gap by 0.35 eV on average, and was usually too narrow."}, "notes": ["The change that spin–orbit coupling makes to the gap is from HSE06 made self-consistent with it.", "Coordinates of k are in the reciprocal axes of the conventional cell."], "structure": {"cell": {"a": 8.471, "b": 4.046, "c": 9.064, "beta": 106.54}, "sites": [["Ba", "2e", 0.1981, 0.25, 0.2572], ["Cu", "2e", 0.0724, 0.25, 0.5842], ["As", "2e", 0.6681, 0.25, 0.1429], ["Se", "2e", 0.1211, 0.25, 0.8702], ["Se", "2e", 0.5424, 0.25, 0.8423], ["Se", "2e", 0.7723, 0.25, 0.4605]], "relaxed_in": "r²SCAN+rVV10", "starting_structure": "a calculated one from the Alexandria database"}, "values": {"band_gap_eV": 0.79, "gap_type": "indirect", "valence_top_at": "Γ", "conduction_bottom_at": "zone-boundary point k = (0.5, 0, 0)", "least_direct_gap_eV": 0.88, "least_direct_gap_at": "zone-boundary point k = (0.5, 0, 0)", "band_gap_with_spin_orbit_eV": 0.77, "least_direct_gap_with_spin_orbit_eV": 0.84}, "ground_state": {"method": "r²SCAN+rVV10", "program": "dft", "energy_above_hull_meV_per_atom": 99, "band_gap_eV": 0.17, "magnetic_order": "none"}, "run_times": {"this_property": ["HSE06 single point with band energies, 4 runs (12 atoms): from 24 s (18 k-points, bands at 4 k-points) to 54 s (48 k-points, bands at 5 k-points) on 16 vCPUs (AMD EPYC), summing to 2.6 min.", "HSE06 single point, 2 runs (12 atoms): 49 s (18 k-points) and 2.4 min (48 k-points) on 16 vCPUs (AMD EPYC).", "r²SCAN+SOC single point with band energies (12 atoms, 36 k-points, with a search for the band edges over many further k-points): 21 s on 16 vCPUs (AMD EPYC).", "HSE06+SOC single point with band energies, 2 runs (12 atoms, 18 k-points): 1.8 min (bands at 1 k-point) and 2.2 min (bands at 5 k-points) on 32 vCPUs (AMD EPYC).", "r²SCAN single point, 2 runs (12 atoms): 11 s (36 k-points) and 28 s (144 k-points) on 4 vCPUs (AMD EPYC).", "r²SCAN single point with band energies, 2 runs (12 atoms, 72 k-points): 12 s (bands at 38 k-points) and 19 s (bands at 137 k-points) on 16 vCPUs.", "r²SCAN single point with band energies, 2 runs (12 atoms, 72 k-points): 18 s (bands at 20 k-points) and 18 s (bands at 16 k-points) on 4 vCPUs (AMD EPYC).", "Together these used 4.0 vCPU-hours."]}}